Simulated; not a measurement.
{"formula": "CeHf7O16", "space_group": "P-1", "property": "elastic stiffness", "method": {"name": "r²SCAN, from the stresses under strains of about 1% with the atoms relaxed, at 0 K", "program": "dft", "known_error": "In our tests of r²SCAN on semiconductors and insulators without moments, the bulk modulus was typically 6% from the measured one (167 crystals), and the shear modulus 4%, mostly too high (57)."}, "notes": ["The constants are the independent ones, in Voigt's notation, with x along a and y in the plane of a and b.", "The first three moduli are a polycrystal's, as Hill's means of Reuss's and Voigt's bounds, and they give the sound speeds and the Debye temperature. The hydrostatic bulk modulus is a single crystal's, in the limit of zero pressure. The minimum conductivity is Cahill's estimate of what vibrations alone would carry in the same solid fully disordered, at high temperature, and isn't the crystal's.", "An elastically stable crystal can still have unstable vibrations.", "The values leave out spin–orbit coupling.", "The remaining notes are on the crystal's structure and ground state.", "The gap in r²SCAN is typically 20 to 30% too narrow, by our tests."], "structure": {"cell": {"a": 8.584, "b": 8.612, "c": 9.554, "alpha": 110.58, "beta": 107.66, "gamma": 105.43}, "sites": [["Ce", "2i", 0.1283, 0.1184, 0.2786], ["Hf", "2i", 0.1264, 0.6138, 0.7828], ["Hf", "2i", 0.1665, 0.9082, 0.5343], ["Hf", "2i", 0.1692, 0.4147, 0.0368], ["Hf", "2i", 0.3324, 0.5979, 0.4696], ["Hf", "2i", 0.3392, 0.0962, 0.9654], ["Hf", "2i", 0.3753, 0.3843, 0.7178], ["Hf", "2i", 0.3787, 0.8784, 0.215], ["O", "2i", 0.086, 0.6326, 0.3987], ["O", "2i", 0.0994, 0.1407, 0.9066], ["O", "2i", 0.1112, 0.6467, 0.0144], ["O", "2i", 0.1116, 0.1478, 0.5237], ["O", "2i", 0.1328, 0.3654, 0.2395], ["O", "2i", 0.1457, 0.8486, 0.7405], ["O", "2i", 0.2375, 0.4476, 0.8582], ["O", "2i", 0.2383, 0.9346, 0.356], ["O", "2i", 0.2625, 0.5519, 0.6414], ["O", "2i", 0.275, 0.0464, 0.137], ["O", "2i", 0.3675, 0.1541, 0.7632], ["O", "2i", 0.3691, 0.6546, 0.2631], ["O", "2i", 0.3919, 0.8456, 0.9838], ["O", "2i", 0.3981, 0.3623, 0.4954], ["O", "2i", 0.4131, 0.8728, 0.6079], ["O", "2i", 0.4131, 0.3733, 0.1085]], "relaxed_in": "r²SCAN", "starting_structure": "an ordered model of a disordered alloy, made by putting other elements into a structure from the Materials Project or the Crystallography Open Database and relaxing it with the learned potential PET-OMat"}, "values": {"bulk_modulus_GPa": 207, "shear_modulus_GPa": 84.7, "young_modulus_GPa": 224, "poisson_ratio": 0.32, "elastically_stable": true, "elastic_constants_GPa": {"C11": 353, "C12": 168, "C13": 154, "C22": 351, "C23": 167, "C33": 255, "C44": 112, "C55": 108, "C66": 71.6, "C14": -2.6, "C15": -30.2, "C16": 9.3, "C24": 14.3, "C25": 1.9, "C26": 16.9, "C34": 1.8, "C35": -7.2, "C36": 29.7, "C45": 6.3, "C46": -9.1, "C56": 19.4}, "density_g_per_cm3": 9.55, "hydrostatic_bulk_modulus_GPa": 199, "bulk_modulus_bounds_GPa": [199, 215], "shear_modulus_bounds_GPa": [79.7, 89.8], "universal_anisotropy_index": 0.72, "bulk_over_shear_modulus": 2.44, "young_moduli_along_x_y_z_GPa": [234, 221, 148], "linear_compressibilities_along_x_y_z_per_TPa": [1.27, 1.05, 2.7], "longitudinal_sound_speed_km_per_s": 5.79, "transverse_sound_speed_km_per_s": 2.98, "mean_sound_speed_km_per_s": 3.34, "debye_temperature_K": 435, "minimum_lattice_thermal_conductivity_W_per_m_K": 1.3}, "ground_state": {"method": "r²SCAN", "program": "dft", "energy_above_hull_meV_per_atom": 33, "magnetic_order": "none"}, "run_times": {"this_property": ["r²SCAN relaxation in a fixed cell for the elastic constants, 13 runs (48 atoms, 36 k-points): from 83 s (2 steps) to 6.0 min (7 steps) on 16 vCPUs, summing to 51 min."]}}